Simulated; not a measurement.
{"formula": "Ru2HfGe", "space_group": "Fm-3m", "property": "Mössbauer parameters", "of": {"nucleus": "99Ru"}, "method": {"name": "r²SCAN", "program": "dft", "known_error": "In our tests its isomer shifts missed 11 measured ones by 0.06 mm/s on average, of a range of 1.9."}, "notes": ["The parameters are for atoms at rest. Velocities are for the γ ray of 89.4 keV.", "The isomer shift is against Ru metal, from the density at the nucleus by a straight line that is fitted to the measured shifts of 11 sites. Four of those are complex ions, which we calculated in salts of our own choice.", "The values leave out spin–orbit coupling."], "caution": "The crystal's structure or ground state is in some doubt; see the notes after the results.", "values": {"sites": {"Ru": {"isomer_shift_mm_per_s": -0.56, "quadrupole_coupling_mm_per_s": 0}}}, "structure": {"cell": {"a": 6.215}, "sites": [["Ru", "8c", 0.25, 0.25, 0.25], ["Hf", "4a", 0, 0, 0], ["Ge", "4b", 0.5, 0.5, 0.5]], "relaxed_in": "r²SCAN", "starting_structure": "a calculated one from the Open Quantum Materials Database"}, "ground_state": {"method": "r²SCAN", "program": "dft", "energy_above_hull_meV_per_atom": 0, "magnetic_order": "none"}, "notes_on_the_results": {"notes": ["By Löwdin's projections, Ru's d orbitals hold 7.51 electrons. These counts move charge from anions to cations, so they compare only between sites with like neighbours, and to about 0.03 electron.", "The remaining notes are on the crystal's structure and ground state.", "The ground state's bands, in r²SCAN, touch or overlap only slightly, and that functional can close a real gap."]}, "run_times": {"this_property": ["r²SCAN single point with electric field gradients, 2 runs (4 atoms): 13 s (19×19×19 k-mesh) and 23 s (26×26×26 k-mesh) on 4 vCPUs (AMD EPYC).", "r²SCAN single point (4 atoms, 15×15×15 k-mesh): 10 s on 4 vCPUs (AMD EPYC).", "Together these used 3.1 vCPU-minutes."]}}